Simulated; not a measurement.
{"formula": "V3MnIr4", "space_group": "Cmmm", "property": "relaxed structure and formation energy", "method": {"name": "r²SCAN", "program": "dft", "known_error": "On magnetic metals in our tests, it missed measured formation enthalpies by 0.08 eV per atom and volumes by 2% on average. Its competing phases and elements may have used any of our builds. Put on one zero, their energies agreed within 0.13 meV per atom in nine of ten, but about one magnetic run in fifty ended in another state."}, "notes": ["A learned potential took the relaxation's first steps, and DFT finished it. No distortion of lower symmetry was looked for, except any that an order of spins or orbitals brings, so the crystal may be unstable against one.", "The values with spin–orbit coupling rest on a further run, with no atom moved and the spins started along c. All the others leave it out.", "The hull is built from a list of measured and predicted phases of these elements, in the same method. Most of those were relaxed by a learned potential and then loosely by DFT, which in a few left the potential's cell as it was.", "In our tests the cohesive energies of 22 transition metals missed by 0.4 eV per atom on average, and a compound carries its elements' errors in proportion.", "The states at the Fermi level are averaged over about 0.1 eV.", "A label such as V1 counts that element's sites, in the structure's order.", "The formation energy is relative to bcc V, antiferromagnetic δ-Mn (lower in r²SCAN than its usual form) and fcc Ir.", "Our list of phases has no other structure of this formula, so none was compared.", "r²SCAN can give a metal moments that are too large, or that the real one lacks, and can choose the wrong order."], "values": {"formation_energy_eV_per_atom": -0.543, "energy_above_hull_meV_per_atom": 29, "cohesive_energy_eV_per_atom": 6.26, "band_gap_eV": 0.0, "states_at_fermi_level_per_eV_per_atom": 0.64, "unenhanced_sommerfeld_coefficient_mJ_per_K2_per_mol_of_atoms": 1.5, "density_g_per_cm3": 14.76, "volume_Å3_per_atom": 13.73, "magnetic_order": "ferrimagnetic", "kind_of_order_is_decided_in_this_method": true, "net_moment_μB_per_formula_unit": 0.5, "formation_energy_with_spin_orbit_eV_per_atom": -0.542, "band_gap_with_spin_orbit_eV": 0.0, "states_at_fermi_level_with_spin_orbit_per_eV_per_atom": 0.65, "dimensions_of_bonding": 3, "is_polar": false, "nearest_neighbours_Å": {"V–Ir": 2.57, "Mn–Ir": 2.65}, "neighbours": {"V1": "8 Ir (4 at 2.57 and 4 at 2.65 Å) and 4 V at 2.90 Å [cuboctahedron]", "V2": "8 Ir (2 at 2.62, 4 at 2.66 and 2 at 2.69 Å), 2 Mn at 2.65 Å and 2 V at 2.90 Å [cuboctahedron]", "Mn": "8 Ir (4 at 2.65 and 4 at 2.75 Å) and 4 V at 2.65 Å [cuboctahedron]", "Ir1": "6 V (2 at 2.65 and 4 at 2.66 Å), 2 Mn at 2.65 Å and 4 Ir at 2.77 Å [cuboctahedron]", "Ir2": "6 V (2 at 2.57, 2 at 2.62 and 2 at 2.69 Å), 2 Mn at 2.75 Å and 4 Ir at 2.77 Å [cuboctahedron]"}, "shortest_distances_of_other_pairs_Å": {"Mn–Mn": 3.93}, "lowest_mixture_of_other_formulas": [{"formula": "VIr", "space_group": "Cmmm", "share_of_atoms": 0.75, "formation_energy_eV_per_atom": -0.605, "structure_is_from": "the Materials Project"}, {"formula": "MnIr", "space_group": "P4/mmm", "share_of_atoms": 0.25, "formation_energy_eV_per_atom": -0.471, "structure_is_by_analogy": true}], "energy_above_that_mixture_meV_per_atom": 29}, "structure": {"cell": {"a": 7.156, "b": 7.81, "c": 3.932}, "sites": [["V", "2a", 0, 0, 0], ["V", "4j", 0, 0.2725, 0.5], ["Mn", "2b", 0.5, 0, 0], ["Ir", "4e", 0.25, 0.25, 0], ["Ir", "4h", 0.2305, 0, 0.5]], "relaxed_in": "r²SCAN", "before_relaxation": {"source": "a calculated one, made by putting other elements into a structure from the Materials Project or the Crystallography Open Database and relaxing it with the learned potential PET-OMat", "space_group": "Cmmm", "cell": {"a": 7.238, "b": 7.776, "c": 3.889}, "sites": [["V", "2a", 0, 0, 0], ["V", "4j", 0, 0.2782, 0.5], ["Mn", "2b", 0.5, 0, 0], ["Ir", "4e", 0.25, 0.25, 0], ["Ir", "4h", 0.2357, 0, 0.5]]}}, "run_times": {"relaxation_and_ground_state": ["The learned potential PET-OMat, first guess at the structure, which DFT may not use (8 atoms): 14 s on 4 vCPUs (AMD EPYC).", "r²SCAN single point, 2 runs (8 atoms, spin-polarised): 46 s (90 k-points) and 4.8 min (300 k-points, light settings) on 4 vCPUs.", "r²SCAN relaxation, 3 runs (spin-polarised): from 19 s (8 atoms, 350 k-points, 7 steps) to 41 s (16 atoms, 400 k-points, 4 steps) on 16 vCPUs (AMD EPYC), summing to 84 s.", "r²SCAN single point, 5 runs (8 atoms, spin-polarised): from 16 s (300 k-points, light settings) to 31 s (784 k-points) on 4 vCPUs, summing to 1.7 min.", "r²SCAN single point, 7 runs (spin-polarised): from 12 s (16 atoms, 160 k-points, light settings) to 35 s (32 atoms, 80 k-points, light settings) on 16 vCPUs (AMD EPYC), summing to 2.2 min.", "r²SCAN single point with band energies (8 atoms, 784 k-points, bands at 322 k-points, spin-polarised): 63 s on 4 vCPUs (Intel Xeon 6975P-C).", "r²SCAN single point with density of states (8 atoms, 192 k-points, 1,536-point k-mesh for the density of states, spin-polarised): 22 s on 4 vCPUs (AMD EPYC).", "r²SCAN+SOC single point with density of states (8 atoms, 192 k-points, 1,536-point k-mesh for the density of states): 3.3 min on 4 vCPUs (Intel Xeon Platinum 8259CL).", "Together these used 1.8 vCPU-hours."]}}